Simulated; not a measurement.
{"formula": "FeNi2Pt", "space_group": "P4/mmm", "property": "plasma frequency and Fermi velocity", "method": {"name": "r²SCAN", "program": "The DFT code and BoltzTraP2 26.3.1", "known_error": "In our tests on 28 metals, its plasma frequencies missed the measured ones by 13% in the median and were mostly too high, most of all in the magnets Fe and FeSn, at 1.7 and 2.6 times the measured."}, "notes": ["BoltzTraP2 interpolated the bands from 900 irreducible k-points. The sums over the Fermi surface are at 300 K, without spin–orbit coupling. The plasma frequency is Drude's, unscreened. All electrons are taken to have one mean free path λ, which isn't calculated. Correlations that make electrons heavier are left out.", "These are the figures of the magnetic order that is given, and can change much with that order.", "The remaining notes are on the crystal's structure and ground state.", "r²SCAN can give a metal moments that are too large, or that the real one lacks, and can choose the wrong order."], "values": {"plasma_frequency_eV": 5.83, "rms_fermi_velocity_1e5_m_per_s": 5.45, "resistivity_times_mean_free_path_1e-16_ohm_m2": 10.3, "lowest_plasma_frequency_eV": 5.8, "highest_plasma_frequency_eV": 5.85, "resistivity_times_mean_free_path_along_best_axis_1e-16_ohm_m2": 10.2, "resistivity_times_mean_free_path_along_worst_axis_1e-16_ohm_m2": 10.6, "spin_polarisation_of_current_percent": 59}, "structure": {"cell": {"a": 3.66, "c": 3.66}, "sites": [["Fe", "1a", 0, 0, 0], ["Ni", "2e", 0, 0.5, 0.5], ["Pt", "1c", 0.5, 0.5, 0]], "relaxed_in": "r²SCAN", "starting_structure": "a calculated one from the Alexandria database"}, "ground_state": {"method": "r²SCAN", "program": "dft", "energy_above_hull_meV_per_atom": 0, "magnetic_order": "ferromagnetic"}, "notes_on_the_results": {"notes": ["The plasma frequency is 5.85 eV in the ab plane and 5.80 along c, with a root mean square of 5.83.", "The resistivity times λ is 10.2 × 10⁻¹⁶ Ω m² in the ab plane and 10.6 along c, with a harmonic mean of 10.3.", "The mean plasma frequency is 5.20 eV for the majority spin and 2.65 eV for the minority spin, which add in squares. In these sums the two spins have 0.12 and 0.41 states per eV and atom, with root-mean-square velocities of 10.1 and 2.82 × 10⁵ m/s. With one relaxation time, the current's spin polarisation is 59%, in favour of the majority spin."]}, "run_times": {"this_property": ["r²SCAN single point with band energies, 6 runs (4 atoms, 4,312 k-points, spin-polarised): from 12 s (bands at 360 k-points) to 15 s (bands at 450 k-points) on 16 vCPUs (AMD EPYC), summing to 81 s.", "BoltzTraP2, band interpolation and Boltzmann transport, 3 runs (4 atoms, 11 bands): from 23 s (900 irreducible k-points) to 25 s (150 irreducible k-points) on 4 vCPUs (AMD EPYC), summing to 72 s.", "Together these used 26 vCPU-minutes."]}}